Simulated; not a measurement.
{"formula": "Ca2Ir2Ga3Al", "space_group": "Cm", "property": "plasma frequency and Fermi velocity", "method": {"name": "r²SCAN", "program": "The DFT code and BoltzTraP2 26.3.1", "known_error": "In our tests on 28 metals, its plasma frequencies missed the measured ones by 13% in the median and were mostly too high, most of all in the magnets Fe and FeSn, at 1.7 and 2.6 times the measured."}, "notes": ["BoltzTraP2 interpolated the bands from 2731 irreducible k-points. The sums over the Fermi surface are at 300 K, without spin–orbit coupling. The plasma frequency is Drude's, unscreened. All electrons are taken to have one mean free path λ, which isn't calculated. Correlations that make electrons heavier are left out."], "structure": {"cell": {"a": 10.533, "b": 4.145, "c": 7.15, "beta": 90.45}, "sites": [["Ca", "2a", 0, 0, 0], ["Ca", "2a", 0.1218, 0, 0.5061], ["Ir", "2a", 0.2739, 0, 0.0044], ["Ir", "2a", 0.8448, 0, 0.5064], ["Ga", "2a", 0.3981, 0, 0.3098], ["Ga", "2a", 0.3988, 0, 0.6984], ["Ga", "2a", 0.7186, 0, 0.8093], ["Al", "2a", 0.7325, 0, 0.1953]], "relaxed_in": "r²SCAN", "starting_structure": "a calculated one from the Open Quantum Materials Database"}, "values": {"plasma_frequency_eV": 4.66, "rms_fermi_velocity_1e5_m_per_s": 5.85, "resistivity_times_mean_free_path_1e-16_ohm_m2": 14.2, "lowest_plasma_frequency_eV": 2.63, "highest_plasma_frequency_eV": 5.45, "resistivity_times_mean_free_path_along_best_axis_1e-16_ohm_m2": 10.5, "resistivity_times_mean_free_path_along_worst_axis_1e-16_ohm_m2": 34.6}, "ground_state": {"method": "r²SCAN", "program": "dft", "energy_above_hull_meV_per_atom": 84, "magnetic_order": "none"}, "notes_on_the_results": {"notes": ["The plasma frequency is 5.45 eV along b, 5.36 along c and 2.63 along a, with a root mean square of 4.66. On their own k-mesh, these sums have 0.47 states per eV and atom at the Fermi level.", "The resistivity times λ is 10.5 × 10⁻¹⁶ Ω m² along b, 11.5 along c and 34.6 along a, with a harmonic mean of 14.2."]}, "run_times": {"this_property": ["r²SCAN single point with band energies, 8 runs (8 atoms, 288 k-points): from 14 s (bands at 148 k-points) to 34 s (bands at 1,365 k-points) on 16 vCPUs (AMD EPYC), summing to 3.2 min.", "BoltzTraP2, band interpolation and Boltzmann transport, 4 runs (8 atoms, 5 bands): from 5 s (148 irreducible k-points) to 43 s (2,731 irreducible k-points) on 4 vCPUs (AMD EPYC), summing to 61 s.", "Together these used 55 vCPU-minutes."]}}